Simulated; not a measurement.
{"fragment": "SiH2", "formula": "SiH2", "face": "NiSi₂(111)", "about": "Part of a network of reactions for the thermal atomic layer deposition of NiSi2 on itself. The slab was cut from the crystal at rev-vdW-DF2's lattice (a = 5.437 Å), and is 10.9 Å thick, with its lowest 50% of atoms held and Si outermost. In rev-vdW-DF2 it had the lowest surface energy of 18 endings of 9 low-index faces that aren't polar, each in its smallest cell, at chemical potentials midway between those of the film's equilibria with its two neighbouring solids. In rev-vdW-DF2's tests of this slab with Cl, CO and an adatom, a finer k-mesh than the energies' moved an energy of adsorption by up to 0.02 eV (2.5%), a wider cell (where the site was the same) by 0.009 eV (1.1%), and more held layers by 0.01 eV (1.2%), where the percentages are of those energies' mean size.", "method": "Plane-wave PAW DFT. rev-vdW-DF2 made the structures and vibrations, from starts that learned potentials proposed, and r²SCAN+rVV10, optB88-vdW and RPBE are single points on those structures. optB88-vdW is close kin to rev-vdW-DF2, so their agreement shows little, and RPBE has no dispersion, so it binds large fragments too weakly. A star marks what is adsorbed. Each fragment is alone in its cell on a clean face, where a film that grows is crowded and rough. Energies are electronic, with no zero-point energy unless they say so. The slab is Ni36Si72, with its lowest 54 atoms held, in a cell of 1.15 nm² by 27.5 Å, with a dipole correction. Its k-mesh is 2×2 shifted for structures and 3×3 shifted for energies, which are extrapolated from a Gaussian smearing of 0.2 eV. Each energy had a search for lower electronic states. rev-vdW-DF2's also tested for a magnet, and the other methods have spin only where it found one. Free molecules and solids were relaxed in rev-vdW-DF2 too, in cells and meshes of their own, and each method has one cutoff for them and the slab. Atoms count as bonded within 1.22 times the sum of their covalent radii plus 0.1 Å, and hollows of different stacking aren't told apart. Wavenumbers are with the slab held still, so by the reduced mass the stretch of a bond to one of its atoms is too low, by up to about half where that atom is much the lighter.", "search": "The learned potential PET-MAD relaxed 32 starts, which were made by docking it at random sites. It then tried 16 changes to the lowest. Another learned potential relaxed 96 more starts. DFT relaxed 2 of the proposed structures.", "known_errors": ["Against 9 binding energies of H, O and small molecules on Ru, Rh and Ir, derived from measurements, the mean absolute error was 0.33 eV (29% of the mean size) in rev-vdW-DF2, 0.49 (43%) in r²SCAN+rVV10, 0.33 (29%) in optB88-vdW and 0.29 (25%) in RPBE. In rev-vdW-DF2, all of them were too strong. RPBE's error is mostly that of NH₃ and two alkanes, which it binds too weakly or not at all. In rev-vdW-DF2, 7 differences between them of over 0.2 eV (0.61 on average) were 25% off, and 100% had the right sign. So rev-vdW-DF2 missed our pass mark (0.2 eV and 25%, with differences under 50% off and 85% right in sign). Trends between faces are barely tested. No measured case had a halogen, a precursor or a large ligand, or was on Mo or a compound.", "A random 75 early fragments were searched again, about three times as hard and from another seed. In rev-vdW-DF2 that found a state over 0.1 eV lower (3% of a mean formation energy) in 6 of them, by at most 0.8 eV. The larger ones among them had had about 50 to 65 starts on PET-MAD, where later ones have 112."], "first_starts_that_became_something_else_on_PET-MAD": {"2 H* + Si*": 1}, "formation_energy_eV": {"reaction": "SiH4(g) → SiH2* + H2(g)", "rev-vdW-DF2": -0.32, "r²SCAN+rVV10": -0.38, "optB88-vdW": -0.25, "RPBE": 0.04, "range": "0.42 eV, 170% of their mean size (0.13 eV without RPBE)", "signs": "differ, but only by RPBE's"}, "in_rev-vdW-DF2": {"bonded": "Si to 1 Ni and 2 Si", "bonds_to_the_slab_Å": {"Si1–Ni(s)": [2.37], "Si1–Si(s)": [2.45, 2.46]}, "own_bonds_Å": {"Si1–H2": 1.5, "Si1–H3": 1.49}, "bader_charge_e": 0.16, "bader_charges_e": {"Si1": 1.39, "H2": -0.6, "H3": -0.63}, "work_function_eV": {"clean": 4.74, "with_it": 4.68}, "d_band_centre_of_the_bonded_atoms_when_clean_eV": -2.67, "largest_move_of_a_slab_atom_Å": 0.1, "wavenumbers_cm-1": "133 155 278 424 483 529 849 2067 2151", "structure_Å": "Si1 0.00 0.00 1.52; H2 -1.22 0.69 2.06; H3 0.88 -0.51 2.61; Ni(s) 0.63 -0.37 -0.74; Si(s) -1.31 -1.51 0.09; Si(s) 0.65 1.88 0.09"}, "run_times": ["a search for a fragment's poses with the learned potential PET-MAD (111 atoms): 238 s on 16 vCPUs (AMD EPYC).", "relaxations with a learned potential, and not DFT (111 atoms): 11 s on one shared H100.", "rev-vdW-DF2 relaxation of a slab, 3 runs (108 to 111 atoms): 33 to 158 s each on 16 vCPUs (AMD EPYC).", "rev-vdW-DF2 single point on a slab, with a search for lower electronic states, 3 runs (108 to 111 atoms): 26 to 322 s each on 16 vCPUs (AMD EPYC).", "r²SCAN+rVV10 single point on a slab, with a search for lower electronic states, 2 runs (108 to 111 atoms): 128 to 218 s each on 16 vCPUs (AMD EPYC).", "optB88-vdW single point on a slab, with a search for lower electronic states, 2 runs (108 to 111 atoms): 47 to 59 s each on 16 vCPUs (AMD EPYC).", "RPBE single point on a slab, with a search for lower electronic states, 2 runs (108 to 111 atoms): 41 to 45 s each on 16 vCPUs (AMD EPYC).", "rev-vdW-DF2 force constants of an adsorbate by finite differences in the DFT code (111 atoms): 423 s on 16 vCPUs (AMD EPYC)."]}